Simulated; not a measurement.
{"formula": "BaRhBN", "space_group": "P4/nmm", "property": "relaxed structure and formation energy", "method": {"name": "r²SCAN", "program": "dft", "known_error": "On compounds other than oxides and halides in our tests, it missed measured formation enthalpies by 0.06 eV per atom and volumes by 1.6% on average. Its competing phases and elements may have used any of our builds. Put on one zero, their energies agreed within 0.13 meV per atom in nine of ten, but about one magnetic run in fifty ended in another state."}, "notes": ["A learned potential took the relaxation's first steps, and DFT finished it. No distortion of lower symmetry was looked for, except any that an order of spins or orbitals brings, so the crystal may be unstable against one.", "The hull is built from a list of measured and predicted phases of these elements, in the same method. Most of those were relaxed by a learned potential and then loosely by DFT, which in a few left the potential's cell as it was.", "In our tests the cohesive energies of 22 transition metals missed by 0.4 eV per atom on average, and a compound carries its elements' errors in proportion.", "The states at the Fermi level are averaged over about 0.1 eV.", "The formation energy is relative to bcc Ba, fcc Rh, α-rhombohedral B and N₂ molecules.", "Our list of phases has no other structure of this formula, so none was compared."], "structure": {"origin_choice": 2, "cell": {"a": 3.929, "c": 8.245}, "sites": [["Ba", "2c", 0.25, 0.25, 0.3316], ["Rh", "2a", 0.75, 0.25, 0], ["B", "2c", 0.25, 0.25, 0.8558], ["N", "2c", 0.25, 0.25, 0.6889]], "relaxed_in": "r²SCAN", "before_relaxation": {"source": "a calculated one from the Alexandria database", "space_group": "P4/nmm", "origin_choice": 2, "cell": {"a": 3.972, "c": 8.298}, "sites": [["Ba", "2c", 0.25, 0.25, 0.3294], ["Rh", "2a", 0.75, 0.25, 0], ["B", "2c", 0.25, 0.25, 0.8559], ["N", "2c", 0.25, 0.25, 0.6892]]}}, "values": {"formation_energy_eV_per_atom": -0.785, "energy_above_hull_meV_per_atom": 97, "cohesive_energy_eV_per_atom": 5.4, "band_gap_eV": 0.0, "states_at_fermi_level_per_eV_per_atom": 0.52, "unenhanced_sommerfeld_coefficient_mJ_per_K2_per_mol_of_atoms": 1.23, "density_g_per_cm3": 6.92, "volume_Å3_per_atom": 15.91, "magnetic_order": "none", "dimensions_of_bonding": 3, "is_polar": false, "nearest_neighbours_Å": {"B–N": 1.38, "Rh–B": 2.3, "Ba–N": 2.78}, "neighbours": {"Ba": "5 N (4 at 2.78 and 1 at 2.95 Å) [BaN₅ square pyramid]", "Rh": "4 B at 2.30 Å and 4 Rh at 2.78 Å [RhB₄ tetrahedron, angles 106 to 118°]", "B": "1 N at 1.38 Å and 4 Rh at 2.30 Å", "N": "1 B at 1.38 Å and 5 Ba (4 at 2.78 and 1 at 2.95 Å)"}, "shortest_distances_of_other_pairs_Å": {"Ba–B": 3.18, "Ba–Rh": 3.37, "Ba–Ba": 3.93}, "lowest_mixture_of_other_formulas": [{"formula": "Ba3B2N4", "space_group": "P2_12_12_1", "share_of_atoms": 0.562, "formation_energy_eV_per_atom": -1.225, "structure_is_from": "the Materials Project"}, {"formula": "Ba2Rh9B6", "space_group": "R-3m", "share_of_atoms": 0.304, "formation_energy_eV_per_atom": -0.512, "structure_is_from": "our own calculations"}, {"formula": "Ba3Rh7B2", "space_group": "R-3m", "share_of_atoms": 0.107, "formation_energy_eV_per_atom": -0.35, "structure_is_from": "OQMD"}, {"formula": "Rh", "share_of_atoms": 0.027}], "energy_above_that_mixture_meV_per_atom": 97}, "notes_on_the_results": {"notes": ["Through its 5 N, Ba shares edges with 8 Ba, and corners with 4 Ba (Ba–N–Ba 173°). That count leaves out Rh and B.", "No lower state came from starting with parallel or opposed spins. The first, coarse run had moments, which died in the relaxation."]}, "run_times": {"relaxation_and_ground_state": ["The learned potential PET-MAD, first guess at the structure, which DFT may not use (8 atoms): 11 s on 4 vCPUs (AMD EPYC).", "r²SCAN single point, 8 runs (8 atoms): from 7 s (294 k-points, light settings) to 28 s (294 k-points, spin-polarised, light settings) on 4 vCPUs (Intel Xeon), summing to 2.2 min.", "r²SCAN single point, 3 runs (16 atoms, spin-polarised, light settings): from 6 s (147 k-points) to 21 s (192 k-points) on 16 vCPUs, summing to 41 s.", "r²SCAN relaxation, 2 runs (8 atoms, 294 k-points, spin-polarised, 6 steps): 19 to 22 s each on 16 vCPUs (Intel Xeon).", "r²SCAN single point with band energies (8 atoms, 384 k-points, bands at 164 k-points): 25 s on 4 vCPUs (Intel Xeon).", "Together these used 33 vCPU-minutes."]}}